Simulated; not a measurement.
{"formula": "MgIrGa", "space_group": "P-6m2", "property": "plasma frequency and Fermi velocity", "method": {"name": "r²SCAN", "program": "The DFT code and BoltzTraP2 26.3.1", "known_error": "In our tests on 28 metals, its plasma frequencies missed the measured ones by 13% in the median and were mostly too high, most of all in the magnets Fe and FeSn, at 1.7 and 2.6 times the measured."}, "notes": ["BoltzTraP2 interpolated the bands from 360 irreducible k-points. The sums over the Fermi surface are at 300 K, without spin–orbit coupling. The plasma frequency is Drude's, unscreened. All electrons are taken to have one mean free path λ, which isn't calculated. Correlations that make electrons heavier are left out."], "values": {"plasma_frequency_eV": 6.47, "rms_fermi_velocity_1e5_m_per_s": 9.42, "resistivity_times_mean_free_path_1e-16_ohm_m2": 11.6, "lowest_plasma_frequency_eV": 3.81, "highest_plasma_frequency_eV": 7.45, "resistivity_times_mean_free_path_along_best_axis_1e-16_ohm_m2": 9.13, "resistivity_times_mean_free_path_along_worst_axis_1e-16_ohm_m2": 25.5}, "structure": {"cell": {"a": 4.26, "c": 3.027}, "sites": [["Mg", "1a", 0, 0, 0], ["Ir", "1d", "1/3", "2/3", 0.5], ["Ga", "1f", "2/3", "1/3", 0.5]], "relaxed_in": "r²SCAN", "starting_structure": "a calculated one from the Alexandria database"}, "ground_state": {"method": "r²SCAN", "program": "dft", "energy_above_hull_meV_per_atom": 49, "magnetic_order": "none"}, "notes_on_the_results": {"notes": ["The plasma frequency is 7.45 eV in the ab plane and 3.81 along c, with a root mean square of 6.47. On their own k-mesh, these sums have 0.29 states per eV and atom at the Fermi level.", "The resistivity times λ is 9.13 × 10⁻¹⁶ Ω m² in the ab plane and 25.5 along c, with a harmonic mean of 11.6.", "The remaining notes are on the crystal's structure and ground state.", "Another structure of this formula, one from Alexandria in space group I2_12_12_1, lies 18 meV per atom below the crystal."]}, "run_times": {"this_property": ["r²SCAN single point with band energies, 3 runs (3 atoms, 1,053 k-points): from 10 s (bands at 128 k-points) to 15 s (bands at 320 k-points) on 4 vCPUs (Intel Xeon), summing to 37 s.", "BoltzTraP2, band interpolation and Boltzmann transport, 2 runs (3 atoms, 2 bands): 7 s (128 irreducible k-points) and 8 s (360 irreducible k-points) on 4 vCPUs (Intel Xeon).", "Together these used 3.5 vCPU-minutes."]}}